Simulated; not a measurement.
{"formula": "SrTiTaIr2", "space_group": "I-4m2", "property": "relaxed structure and formation energy", "method": {"name": "r²SCAN", "program": "dft", "known_error": "On alloys and other crystals with few anions or none in our tests, it missed measured formation enthalpies by 0.05 eV per atom and volumes by 1.5% on average. Its competing phases and elements may have used any of our builds. Put on one zero, their energies agreed within 0.13 meV per atom in nine of ten, but about one magnetic run in fifty ended in another state."}, "notes": ["A learned potential took the relaxation's first steps, and DFT finished it. No distortion of lower symmetry was looked for, except any that an order of spins or orbitals brings, so the crystal may be unstable against one.", "The values with spin–orbit coupling rest on a further run, with no atom moved. All the others leave it out.", "The hull is built from a list of measured and predicted phases of these elements, in the same method. Most of those were relaxed by a learned potential and then loosely by DFT, which in a few left the potential's cell as it was.", "In our tests the cohesive energies of 22 transition metals missed by 0.4 eV per atom on average, and a compound carries its elements' errors in proportion.", "The states at the Fermi level are averaged over about 0.1 eV.", "Our list of phases has no other structure of this formula, so none was compared."], "structure": {"cell": {"a": 4.4, "c": 10.704}, "sites": [["Sr", "2a", 0, 0, 0], ["Ti", "2c", 0, 0.5, 0.25], ["Ta", "2d", 0, 0.5, 0.75], ["Ir", "4e", 0, 0, 0.3754]], "relaxed_in": "r²SCAN", "before_relaxation": {"source": "a calculated one from the Alexandria database", "space_group": "I-4m2", "cell": {"a": 4.419, "c": 10.778}, "sites": [["Sr", "2a", 0, 0, 0], ["Ti", "2c", 0, 0.5, 0.25], ["Ta", "2d", 0, 0.5, 0.75], ["Ir", "4e", 0, 0, 0.3746]]}}, "values": {"formation_energy_eV_per_atom": -0.64, "energy_above_hull_meV_per_atom": 20, "cohesive_energy_eV_per_atom": 6.38, "band_gap_eV": 0.0, "states_at_fermi_level_per_eV_per_atom": 0.69, "unenhanced_sommerfeld_coefficient_mJ_per_K2_per_mol_of_atoms": 1.62, "density_g_per_cm3": 11.23, "volume_Å3_per_atom": 20.73, "magnetic_order": "none", "formation_energy_with_spin_orbit_eV_per_atom": -0.644, "band_gap_with_spin_orbit_eV": 0.0, "states_at_fermi_level_with_spin_orbit_per_eV_per_atom": 0.66, "dimensions_of_bonding": 3, "is_polar": false, "nearest_neighbours_Å": {"Ta–Ir": 2.58, "Ti–Ir": 2.58, "Sr–Ir": 3.39}, "neighbours": {"Sr": "8 Ir at 3.39 Å, 4 Ti at 3.46 Å and 4 Ta at 3.46 Å", "Ti": "4 Ir at 2.58 Å, 4 Ta at 3.11 Å and 4 Sr at 3.46 Å [distorted cuboctahedron]", "Ta": "4 Ir at 2.58 Å, 4 Ti at 3.11 Å and 4 Sr at 3.46 Å [distorted cuboctahedron]", "Ir": "2 Ti at 2.58 Å, 2 Ta at 2.58 Å, 1 Ir at 2.67 Å and 4 Sr at 3.39 Å"}, "lowest_mixture_of_other_formulas": [{"formula": "Ti5TaIr6", "space_group": "Immm", "share_of_atoms": 0.48, "formation_energy_eV_per_atom": -0.923, "structure_is_from": "Alexandria"}, {"formula": "Sr6Ir", "space_group": "Pnma", "share_of_atoms": 0.233, "formation_energy_eV_per_atom": -0.158, "structure_is_from": "Alexandria"}, {"formula": "TaIr", "space_group": "Cmcm", "share_of_atoms": 0.22, "formation_energy_eV_per_atom": -0.652, "structure_is_by_analogy": true}, {"formula": "Ta3Ir", "space_group": "Pm-3n", "share_of_atoms": 0.067, "formation_energy_eV_per_atom": -0.542, "structure_is_by_analogy": true}], "energy_above_that_mixture_meV_per_atom": 20}, "notes_on_the_results": {"notes": ["The formation energy is relative to fcc Sr (ferromagnetic in r²SCAN, unlike the real metal; the moments lower that metal by about 8 meV per Sr atom), ω-Ti (lower in r²SCAN than its usual form), bcc Ta and fcc Ir.", "The TaIr in the mixture lies 11 meV per atom below a measured form, which is in space group Pmma (COD 1523600).", "No lower state came from starting with parallel or opposed spins."]}, "run_times": {"relaxation_and_ground_state": ["The learned potential PET-MAD, first guess at the structure, which DFT may not use (5 atoms): 14 s on 4 vCPUs (AMD EPYC).", "r²SCAN single point, 11 runs: from 6 s (5 atoms, 432 k-points, light settings) to 27 s (10 atoms, 216 k-points, spin-polarised, light settings) on 4 vCPUs, summing to 2.2 min.", "r²SCAN single point (10 atoms, 256 k-points, spin-polarised, light settings): 20 s on 16 vCPUs (AMD EPYC).", "r²SCAN relaxation (5 atoms, 400 k-points, 5 steps): 14 s on 4 vCPUs (AMD EPYC).", "r²SCAN single point with band energies (5 atoms, 512 k-points, bands at 184 k-points): 19 s on 4 vCPUs (AMD EPYC).", "r²SCAN single point with density of states (5 atoms, 243 k-points, 1,944-point k-mesh for the density of states): 16 s on 4 vCPUs (AMD EPYC).", "r²SCAN+SOC single point with density of states (5 atoms, 243 k-points, 1,944-point k-mesh for the density of states): 18 s on 16 vCPUs (AMD EPYC).", "Together these used 23 vCPU-minutes."]}}